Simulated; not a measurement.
{"formula": "RhNbO4", "space_group": "C2/m", "property": "spin–orbit splittings at the band edges", "method": {"name": "r²SCAN with spin–orbit coupling", "program": "dft", "known_error": "In our tests on 11 semiconductors with no atom heavier than tellurium, r²SCAN's split-off energies were typically 5% under the measured ones (in Carrier and Wei, arXiv:cond-mat/0403409), while its gaps are usually too narrow, and its spin splittings have had only one test against measurement (Sakano et al., arXiv:1205.3005)."}, "notes": ["The bands, and so the gap, were made self-consistent with spin–orbit coupling, with no atom moved.", "The crystal has an inversion, which with time reversal keeps every level twofold, so no band's spins are split.", "Coordinates of k are in the reciprocal axes of the conventional cell.", "The remaining notes are on the crystal's structure and ground state.", "In our tests on compounds of Rh, Ir, Pd, Pt or Au with oxygen or a halogen, the gap in r²SCAN was typically 30 to 50% narrower than HSE06's, which may itself be too wide."], "caution": "The crystal's structure or ground state is in some doubt; see the notes after the results.", "values": {"r²SCAN_gap_without_the_coupling_eV": 1.14, "r²SCAN_gap_with_the_coupling_eV": 1.15, "valence_top_at": "zone-boundary point k = (0, 0, 0.5)", "conduction_bottom_at": "zone-boundary point k = (0, 0, 0.5)", "valence_spin_splitting_meV": 0, "valence_spin_splitting_coefficient_α_eV_Å": 0, "conduction_spin_splitting_meV": 0, "conduction_spin_splitting_coefficient_α_eV_Å": 0}, "structure": {"cell": {"a": 12.48, "b": 3.949, "c": 6.67, "beta": 108.1}, "sites": [["Rh", "4i", 0.2044, 0, 0.3182], ["Nb", "4i", 0.1044, 0, 0.7272], ["O", "4i", 0.0523, 0, 0.3614], ["O", "4i", 0.1454, 0, 0.0076], ["O", "4i", 0.2605, 0, 0.6412], ["O", "4i", 0.3662, 0, 0.3058]], "relaxed_in": "r²SCAN", "starting_structure": "a calculated one from the Alexandria database"}, "ground_state": {"method": "r²SCAN", "program": "dft", "energy_above_hull_meV_per_atom": 55, "magnetic_order": "none"}, "notes_on_the_results": {"notes": ["Without the coupling, neither edge is a threefold level that lies clear of the other bands, so no split-off energy is given.", "The remaining notes are on the crystal's structure and ground state.", "The crystal lies 55 meV per atom above another structure of this formula, one from our own calculations in space group P-42_1m."]}, "run_times": {"this_property": ["r²SCAN+SOC single point with band energies (12 atoms, 72 k-points, with a search for the band edges over many further k-points): 9 s on 16 vCPUs (AMD EPYC)."]}}